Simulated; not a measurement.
{"formula": "Cr2VS4", "space_group": "C2/m", "property": "lattice thermal conductivity", "of": {"temperature_K": 600}, "method": {"name": "the phonons' Boltzmann equation with three-phonon, four-phonon and isotope scattering but none by spins, and wave-like tunnelling between branches, on forces from r²SCAN", "program": "The DFT code, phono3py 4.13 and FourPhonon 1.3, with our own scripts for the force constants", "known_error": "In our test of r²SCAN near 300 K on 44 crystals that are bonded in three dimensions, it lay typically 13% above single crystals' measured values and 50% above polycrystals', and one in ten was off by a factor of 2. None of those was a metal or a magnet, or held hydrogen."}, "notes": ["The crystal is taken as perfectly ordered, and any mixing of its elements on one kind of site, as in a solid solution, would usually lower the conductivity, and greatly if their masses differ widely.", "The conductivity is a mean over directions, for the perfect lattice as it is at 0 K, whether or not that survives to this temperature.", "The force constants were fitted to the forces in 100 randomly displaced supercells, with Born charges found by perturbation theory with PBEsol+U, on the crystal as relaxed in that, with a U of 2.8 eV on Cr and 2.4 eV on V.", "The strongest bonds set the cubic forces' share, which says little of a loosely held atom.", "The carriers' medians are weighted by the heat that each mode carries, and that of the free path needn't be the product of the other two. These medians follow whichever modes still carry the heat, so more scattering can raise them.", "Branches are counted from the lowest at each wavevector.", "The phonons' mesh has 1,530 wavevectors, and a listed mode's share of the heat is that of all its equivalent wavevectors together. The modes nearest Γ also stand for the longer waves that the mesh misses, so their shares, and those of the lowest frequencies, depend on the mesh.", "Tunnelling between branches is in the conductivity, and is left out of the shares of the heat and of the medians.", "An element's sites are numbered in the order in which the structure lists them.", "The heat capacity and the diffusivity too are the vibrations' alone.", "Wavevectors q are in the reciprocal axes of the conventional cell.", "The remaining notes are on the crystal's structure and ground state.", "r²SCAN can choose the wrong magnetic order, or give one to a crystal that really has none."], "caution": "The crystal's structure or ground state is in some doubt; see the notes after the results.", "values": {"conductivity_W_per_m_K": 6.6, "conductivity_by_axis_W_per_m_K": {"a": 5.2, "b": 7.6, "c": 6.6}, "principal_conductivities_W_per_m_K": [5.2, 7.0, 7.6], "isotopically_pure_conductivity_W_per_m_K": 6.6, "conductivity_in_100_nm_grains_W_per_m_K": 4.7, "conductivity_by_axis_within_one_100_nm_grain_W_per_m_K": {"a": 3.6, "b": 5.6, "c": 4.5}, "frequency_below_which_heat_is_carried_in_100_nm_grains_cm-1": {"50%": 96, "90%": 180}, "percent_of_heat_by_the_lowest_three_branches_in_100_nm_grains": 81, "lattice_thermal_diffusivity_mm2_per_s": 2.8, "isochoric_heat_capacity_MJ_per_m3_K": 2.39, "heat_carriers": {"median_free_path_nm": 30, "median_speed_km_per_s": 3.5, "median_lifetime_ps": 7.8, "percent_of_heat_capacity_that_carries_half_the_heat": 1.3}, "frequency_below_which_heat_is_carried_cm-1": {"50%": 80, "90%": 165}, "percent_of_heat_by_frequency_cm-1": {"0 to 40": 16, "40 to 60": 17, "60 to 80": 17, "80 to 100": 15, "100 to 120": 11, "120 to 140": 8, "140 to 160": 5, "160 to 180": 4, "180 to 200": 3, "over 200": 5}, "percent_of_heat_by_branch": {"1": 33, "2": 23, "3": 30, "4": 3, "5": 3, "6": 2, "7 to 21": 6}, "modes_that_carry_the_most_heat": [{"branch": 1, "at": "q = (1/5, 1/17, 0)", "equivalent_wavevectors": 4, "frequency_cm-1": 27, "speed_km_per_s": 3.4, "lifetime_ps": 96, "percent_of_heat": 2.4}, {"branch": 3, "at": "q = (1/5, 0, 0)", "equivalent_wavevectors": 2, "frequency_cm-1": 33, "speed_km_per_s": 5.7, "lifetime_ps": 53, "percent_of_heat": 2.1}, {"branch": 3, "at": "q = (0, 0, 1/9)", "equivalent_wavevectors": 2, "frequency_cm-1": 45, "speed_km_per_s": 6.4, "lifetime_ps": 37, "percent_of_heat": 2.1}, {"branch": 3, "at": "q = (0, 1/17, 0)", "equivalent_wavevectors": 2, "frequency_cm-1": 35, "speed_km_per_s": 6.0, "lifetime_ps": 38, "percent_of_heat": 1.8}, {"branch": 3, "at": "q = (1/5, 1/17, −1/9)", "equivalent_wavevectors": 4, "frequency_cm-1": 55, "speed_km_per_s": 6.0, "lifetime_ps": 18, "percent_of_heat": 1.5}, {"branch": 3, "at": "q = (1/5, 0, −1/9)", "equivalent_wavevectors": 2, "frequency_cm-1": 44, "speed_km_per_s": 6.4, "lifetime_ps": 24, "percent_of_heat": 1.4}, {"branch": 3, "at": "q = (0, 1/17, 1/9)", "equivalent_wavevectors": 4, "frequency_cm-1": 58, "speed_km_per_s": 6.3, "lifetime_ps": 15, "percent_of_heat": 1.4}, {"branch": 1, "at": "q = (0, 1/17, 0)", "equivalent_wavevectors": 2, "frequency_cm-1": 21, "speed_km_per_s": 3.7, "lifetime_ps": 64, "percent_of_heat": 1.1}], "heat_capacity_weighted_anharmonic_linewidth_percent_of_frequency": 1.5, "cubic_forces_at_classical_thermal_displacements_percent_of_harmonic": 23, "four_phonon_percent_of_heat_carrying_phonons_scattering": 9, "tunnelling_percent_of_conductivity": 3}, "structure": {"cell": {"a": 12.825, "b": 3.415, "c": 6.045, "beta": 117.54}, "sites": [["Cr", "4i", 0.2569, 0, 0.2724], ["V", "2a", 0, 0, 0], ["S", "4i", 0.128, 0, 0.4556], ["S", "4i", 0.3661, 0, 0.0309]], "relaxed_in": "r²SCAN", "starting_structure": "a calculated one from the Alexandria database"}, "ground_state": {"method": "r²SCAN", "program": "dft", "energy_above_hull_meV_per_atom": 0, "magnetic_order": "antiferromagnetic"}, "notes_on_the_results": {"notes": ["The direction of the lowest principal value lies 1° from a.", "The forces are those of the antiferromagnetic state that was calculated, at 0 K. Its spins then have less symmetry than the crystal, so the fit averages the force constants over their domains, and misses the harmonic forces by 4.7%. Heat that the spins carry is left out, and so is their scattering of phonons. That scattering would lower the lattice's part, above all where the spins are disordered. In our test at 300 K, MnF₂, MnO and MnTe, and NiO and Fe₂O₃ with a U, came out at 0.7 to 1.4 times their measured conductivities, but Cr₂O₃ at 3.4 times.", "The conductivity would be 10% higher without four-phonon scattering, and unchanged in the relaxation-time approximation.", "Our own correction for the longest sound waves, which phono3py's mesh samples poorly, gives 9% of the conductivity.", "The grains' walls are taken to scatter every phonon. The conductivity in grains includes 0.19 W/(m K) of tunnelling, which was calculated again with the walls' scattering added to the modes' widths. The values by axis within one grain include tunnelling.", "By the fitted force constants, the lowest optical mode at Γ is 162 cm⁻¹, moving the atoms mostly along b, with 64% of its kinetic energy on Cr and 36% on S (33% on S1); and the lowest mode of the waves that double the cell, at q = (1, 0, 1/2), is 71 cm⁻¹, with 44% of its kinetic energy on S (29% on S1 and 15% on S2), 39% on Cr and 18% on V. A mode can be low because its atoms are heavy, so these shares needn't show which atom is held most loosely.", "A separate calculation of its harmonic spectrum, by frozen waves, found no imaginary mode at its own wavevectors.", "The remaining notes are on the crystal's structure and ground state.", "Learned potentials relaxed some other structures of this formula and put them higher, and DFT didn't calculate them, so one may still be lower.", "In its magnetic order, a distortion strains the crystal by up to 0.3% and shifts atoms by up to 0.04 Å, which is averaged out in the structure that is given.", "Without a U, the gap in r²SCAN of a compound with moments on an open d shell can be several times too narrow."]}, "run_times": {"this_property": ["Drawing of randomly displaced supercells: 1 s on 4 vCPUs (AMD EPYC).", "r²SCAN single point, 104 runs (spin-polarised): from 14 s (42 atoms, 2×2×2 k-mesh) to 73 s (70 atoms, 16 k-points) on 16 vCPUs, summing to 50 min.", "PBEsol+U single point (14 atoms, 48 k-points, spin-polarised): 17 s on 4 vCPUs (AMD EPYC).", "PBEsol+U single point, 2 runs (14 atoms, spin-polarised): 13 s (180 k-points) and 14 s (192 k-points) on 16 vCPUs (AMD EPYC).", "PBEsol+U relaxation (14 atoms, 100 k-points, spin-polarised, 5 steps): 14 s on 16 vCPUs (AMD EPYC).", "PBEsol+U single point with band energies, 2 runs (14 atoms, 180 k-points, spin-polarised): 12 s (bands at 22 k-points) and 27 s (bands at 260 k-points) on 16 vCPUs (AMD EPYC).", "PBEsol+U DFPT permittivity and Born charges with their ground state (14 atoms, 180 k-points, further k-points of its own for the field's response, spin-polarised): 2.3 min on 16 vCPUs (AMD EPYC).", "phono3py and FourPhonon, phonon Boltzmann transport with three-phonon scattering and randomly sampled four-phonon processes, after a fit of force constants to given forces (7 atoms, 1,530 three-phonon q-points): 5.6 min on 16 vCPUs (AMD EPYC).", "Together these used 16 vCPU-hours."]}}